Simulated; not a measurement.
{"series": "The ions of TaCl2Brₙ, in the gas", "what_changes": "the number of Br ligands, n", "about": "These values are gathered from the members' own records, and the series may have further members that aren't given here. A pair of members is compared in the methods that have both. The methods disagree on it if two put it in opposite orders, each by more than any stated margin, and it's otherwise too close to tell if one is within that margin. Signs are counted likewise. A percentage is null where the mean size is within the margin. Agreement between methods doesn't show that they're right.", "quantities": [{"quantity": "the vertical ionisation energy, in eV", "methods_and_checks": ["Single points in PySCF, in a triple-zeta basis with diffuse functions (quadruple zeta for CCSD(T)), on ωB97X-D3(BJ) structures, with a shared spin–orbit shift and, unless the value is vertical, zero-point energy. A member may never have been made. The check that follows covers only the members that are marked as within it. On 24 measured vertical ionisation energies of transition metals' compounds (d⁰ and d¹⁰ halides and oxides, metallocenes and two carbonyls), ωB97M-V is off by a mean of 0.22 eV (2.3%), which passes the limit of 5% that was set beforehand, as do its trends."], "members": [{"member": "TaCl2", "note": "The methods disagree on the spin of TaCl2: the doublet is lower in ωB97M-V, by up to 0.03 eV. The relaxed TaCl2 is taken as the quartet in every method.", "ωB97M-V": 8.09, "PBE0-D3(BJ)": 8.14, "r²SCAN-D4": 8.08, "B2GP-PLYP-D3(BJ)": 8.01, "CCSD(T)": 8.09}, {"member": "TaCl2Br", "note": "The methods disagree on the spin of TaCl2Br: the singlet is lower in ωB97M-V, by up to 0.04 eV. The relaxed TaCl2Br is taken as the triplet in every method.", "ωB97M-V": 7.75, "PBE0-D3(BJ)": 7.68, "r²SCAN-D4": 7.56, "B2GP-PLYP-D3(BJ)": 7.53, "CCSD(T)": 7.6}, {"member": "TaCl2Br2", "ωB97M-V": 7.55, "PBE0-D3(BJ)": 7.38, "r²SCAN-D4": 7.23, "B2GP-PLYP-D3(BJ)": 7.19, "CCSD(T)": 7.3}, {"member": "TaCl2Br3", "ωB97M-V": 10.31, "PBE0-D3(BJ)": 10.0, "r²SCAN-D4": 9.8, "B2GP-PLYP-D3(BJ)": 10.22, "CCSD(T)": 10.29}], "agreement": {"margin": 0.05, "all methods": {"on_each_member's_sign": {"agree": 4, "disagree": 0}, "on_each_pair's_order": {"agree": 6, "disagree": 0}}, "PBE0-D3(BJ) against ωB97M-V": {"on_each_member's_sign": {"agree": 4, "disagree": 0}, "on_each_pair's_order": {"agree": 6, "disagree": 0}, "mean_difference": -0.125, "mean_absolute_difference_as_percent_of_the_mean_size": 1.8, "mean_absolute_difference_in_changes_between_members_as_percent_of_their_mean_size": 13.7}, "r²SCAN-D4 against ωB97M-V": {"on_each_member's_sign": {"agree": 4, "disagree": 0}, "on_each_pair's_order": {"agree": 6, "disagree": 0}, "mean_difference": -0.257, "mean_absolute_difference_as_percent_of_the_mean_size": 3.1, "mean_absolute_difference_in_changes_between_members_as_percent_of_their_mean_size": 18.9}, "B2GP-PLYP-D3(BJ) against ωB97M-V": {"on_each_member's_sign": {"agree": 4, "disagree": 0}, "on_each_pair's_order": {"agree": 6, "disagree": 0}, "mean_difference": -0.187, "mean_absolute_difference_as_percent_of_the_mean_size": 2.2, "mean_absolute_difference_in_changes_between_members_as_percent_of_their_mean_size": 11.3}, "CCSD(T) against ωB97M-V": {"on_each_member's_sign": {"agree": 4, "disagree": 0}, "on_each_pair's_order": {"agree": 6, "disagree": 0}, "mean_difference": -0.105, "mean_absolute_difference_as_percent_of_the_mean_size": 1.2, "mean_absolute_difference_in_changes_between_members_as_percent_of_their_mean_size": 10.2}}}, {"quantity": "the adiabatic ionisation energy, in eV", "methods_and_checks": ["Single points in PySCF, in a triple-zeta basis with diffuse functions (quadruple zeta for CCSD(T)), on ωB97X-D3(BJ) structures, with a shared spin–orbit shift and, unless the value is vertical, zero-point energy. A member may never have been made. Each ion has the lowest form that any start reached. Other isomers weren't searched for, and may lie lower. The check that follows covers only the members that are marked as within it. On 23 measured adiabatic ionisation energies of transition metals' compounds (small oxides, carbonyls, Cp compounds and three monofluorides), ωB97M-V is off by a mean of 0.22 eV (2.9%), which passes the limit of 5% that was set beforehand, as do its trends."], "members": [{"member": "TaCl2", "note": "The methods disagree on the spin of TaCl2: the doublet is lower in ωB97M-V, by up to 0.03 eV. The relaxed TaCl2 is taken as the quartet in every method.", "ωB97M-V": 7.72, "PBE0-D3(BJ)": 7.76, "r²SCAN-D4": 7.7, "B2GP-PLYP-D3(BJ)": 7.7, "CCSD(T)": 7.82}, {"member": "TaCl2Br", "note": "The methods disagree on the spin of TaCl2Br: the singlet is lower in ωB97M-V, by up to 0.04 eV. The relaxed TaCl2Br is taken as the triplet in every method.", "ωB97M-V": 7.46, "PBE0-D3(BJ)": 7.39, "r²SCAN-D4": 7.29, "B2GP-PLYP-D3(BJ)": 7.28, "CCSD(T)": 7.38}, {"member": "TaCl2Br2", "ωB97M-V": 7.15, "PBE0-D3(BJ)": 7.0, "r²SCAN-D4": 6.88, "B2GP-PLYP-D3(BJ)": 6.86, "CCSD(T)": 7.0}, {"member": "TaCl2Br3", "note": "TaCl2Br3⁺ has 1 new Br–Br contact at a bonding distance (2.76 Å). So this value isn't comparable with an intact ion's.", "ωB97M-V": 9.41, "PBE0-D3(BJ)": 9.28, "r²SCAN-D4": 9.27, "B2GP-PLYP-D3(BJ)": 9.37, "CCSD(T)": 9.45}], "agreement": {"margin": 0.05, "all methods": {"on_each_member's_sign": {"agree": 4, "disagree": 0}, "on_each_pair's_order": {"agree": 6, "disagree": 0}}, "PBE0-D3(BJ) against ωB97M-V": {"on_each_member's_sign": {"agree": 4, "disagree": 0}, "on_each_pair's_order": {"agree": 6, "disagree": 0}, "mean_difference": -0.0775, "mean_absolute_difference_as_percent_of_the_mean_size": 1.2, "mean_absolute_difference_in_changes_between_members_as_percent_of_their_mean_size": 8.9}, "r²SCAN-D4 against ωB97M-V": {"on_each_member's_sign": {"agree": 4, "disagree": 0}, "on_each_pair's_order": {"agree": 6, "disagree": 0}, "mean_difference": -0.15, "mean_absolute_difference_as_percent_of_the_mean_size": 1.9, "mean_absolute_difference_in_changes_between_members_as_percent_of_their_mean_size": 11.1}, "B2GP-PLYP-D3(BJ) against ωB97M-V": {"on_each_member's_sign": {"agree": 4, "disagree": 0}, "on_each_pair's_order": {"agree": 6, "disagree": 0}, "mean_difference": -0.133, "mean_absolute_difference_as_percent_of_the_mean_size": 1.7, "mean_absolute_difference_in_changes_between_members_as_percent_of_their_mean_size": 13.5}, "CCSD(T) against ωB97M-V": {"on_each_member's_sign": {"agree": 4, "disagree": 0}, "on_each_pair's_order": {"agree": 6, "disagree": 0}, "mean_difference": -0.0225, "mean_absolute_difference_as_percent_of_the_mean_size": 1.2, "mean_absolute_difference_in_changes_between_members_as_percent_of_their_mean_size": 12.4}}}, {"quantity": "the adiabatic electron affinity, in eV", "methods_and_checks": ["Single points in PySCF, in a triple-zeta basis with diffuse functions (quadruple zeta for CCSD(T)), on ωB97X-D3(BJ) structures, with a shared spin–orbit shift and, unless the value is vertical, zero-point energy. A member may never have been made. Each ion has the lowest form that any start reached. Other isomers weren't searched for, and may lie lower. The check that follows covers only the members that are marked as within it. On 36 measured adiabatic electron affinities of transition metals' compounds (mostly oxides and carbonyls, with only two halides), ωB97M-V is off by a mean of 0.20 eV (9.8%), which passes the limit of 12% that was set beforehand, as do its trends."], "members": [{"member": "TaCl2", "note": "The methods disagree on the spin of TaCl2: the doublet is lower in ωB97M-V, by up to 0.03 eV. The relaxed TaCl2 is taken as the quartet in every method. The methods disagree on the spin of TaCl2⁻: the singlet is lower in r²SCAN-D4, by up to 0.10 eV. The relaxed TaCl2⁻ is taken as the triplet in every method.", "ωB97M-V": 1.7, "PBE0-D3(BJ)": 1.34, "r²SCAN-D4": 1.2, "B2GP-PLYP-D3(BJ)": 1.56, "CCSD(T)": 1.62}, {"member": "TaCl2Br", "note": "The methods disagree on the spin of TaCl2Br: the singlet is lower in ωB97M-V, by up to 0.04 eV. The relaxed TaCl2Br is taken as the triplet in every method.", "ωB97M-V": 1.53, "PBE0-D3(BJ)": 1.54, "r²SCAN-D4": 1.47, "B2GP-PLYP-D3(BJ)": 1.44, "CCSD(T)": 1.53}, {"member": "TaCl2Br2", "ωB97M-V": 2.08, "PBE0-D3(BJ)": 1.93, "r²SCAN-D4": 1.85, "B2GP-PLYP-D3(BJ)": 1.87, "CCSD(T)": 1.98}, {"member": "TaCl2Br3", "ωB97M-V": 2.89, "PBE0-D3(BJ)": 2.62, "r²SCAN-D4": 2.47, "B2GP-PLYP-D3(BJ)": 2.55, "CCSD(T)": 2.73}], "agreement": {"margin": 0.05, "all methods": {"on_each_member's_sign": {"agree": 4, "disagree": 0}, "on_each_pair's_order": {"agree": 5, "disagree": 1}}, "PBE0-D3(BJ) against ωB97M-V": {"on_each_member's_sign": {"agree": 4, "disagree": 0}, "on_each_pair's_order": {"agree": 5, "disagree": 1}, "mean_difference": -0.193, "mean_absolute_difference_as_percent_of_the_mean_size": 9.6, "mean_absolute_difference_in_changes_between_members_as_percent_of_their_mean_size": 27.6}, "r²SCAN-D4 against ωB97M-V": {"on_each_member's_sign": {"agree": 4, "disagree": 0}, "on_each_pair's_order": {"agree": 5, "disagree": 1}, "mean_difference": -0.302, "mean_absolute_difference_as_percent_of_the_mean_size": 14.8, "mean_absolute_difference_in_changes_between_members_as_percent_of_their_mean_size": 33.9}, "B2GP-PLYP-D3(BJ) against ωB97M-V": {"on_each_member's_sign": {"agree": 4, "disagree": 0}, "on_each_pair's_order": {"agree": 6, "disagree": 0}, "mean_difference": -0.195, "mean_absolute_difference_as_percent_of_the_mean_size": 9.5, "mean_absolute_difference_in_changes_between_members_as_percent_of_their_mean_size": 18.4}, "CCSD(T) against ωB97M-V": {"on_each_member's_sign": {"agree": 4, "disagree": 0}, "on_each_pair's_order": {"agree": 6, "disagree": 0}, "mean_difference": -0.085, "mean_absolute_difference_as_percent_of_the_mean_size": 4.1, "mean_absolute_difference_in_changes_between_members_as_percent_of_their_mean_size": 11.2}}}, {"quantity": "the peak of the total cross section for ionisation by electrons, in Å²", "methods_and_checks": ["The binary-encounter-Bethe (BEB) model, on PySCF's Hartree–Fock orbitals with its threshold moved to DFT's ionisation energy, or on G₀W₀'s levels from ωB97X-D3(BJ). Both have core potentials beyond Ne. On 1 measured peak cross section of a transition metal's compound, BEB on Hartree–Fock's levels is off by 0.30 Å² (2.0%), but that is too few to judge."], "members": [{"member": "TaCl2", "note": "The methods disagree on the spin of TaCl2: the doublet is lower in ωB97M-V, by up to 0.03 eV. The relaxed TaCl2 is taken as the quartet in every method.", "BEB on Hartree–Fock's levels": 11.5, "BEB on G₀W₀'s levels": 12.5}, {"member": "TaCl2Br", "note": "The methods disagree on the spin of TaCl2Br: the singlet is lower in ωB97M-V, by up to 0.04 eV. The relaxed TaCl2Br is taken as the triplet in every method.", "BEB on Hartree–Fock's levels": 14.2, "BEB on G₀W₀'s levels": 16.2}, {"member": "TaCl2Br2", "BEB on Hartree–Fock's levels": 17.3, "BEB on G₀W₀'s levels": 19.9}, {"member": "TaCl2Br3", "BEB on Hartree–Fock's levels": 20.6, "BEB on G₀W₀'s levels": 23.9}], "agreement": {"BEB on G₀W₀'s levels against BEB on Hartree–Fock's levels": {"on_each_member's_sign": {"agree": 4, "disagree": 0}, "on_each_pair's_order": {"agree": 6, "disagree": 0}, "mean_difference": 2.22, "mean_absolute_difference_as_percent_of_the_mean_size": 14.0, "mean_absolute_difference_in_changes_between_members_as_percent_of_their_mean_size": 24.7}}}, {"quantity": "the mean static electronic polarisability, in Å³", "methods_and_checks": ["ωB97M-V without its VV10 term, in PySCF, with all electrons in x2c-TZVPPall and diffuse functions. The polarisability is the electronic part alone, from the dipole in small static fields. The check that follows covers only the members that are marked as within it. On 16 measured polarisabilities (of hydrides, halides, three metallocenes and OsO4), ωB97M-V is off by a mean of 0.31 Å³ (3.6%), which passes the limit of 6% that was set beforehand, as do its trends."], "members": [{"member": "TaCl2", "note": "The methods disagree on the spin of TaCl2: the doublet is lower in ωB97M-V, by up to 0.03 eV. The relaxed TaCl2 is taken as the quartet in every method.", "ωB97M-V": 11.2}, {"member": "TaCl2Br", "note": "The methods disagree on the spin of TaCl2Br: the singlet is lower in ωB97M-V, by up to 0.04 eV. The relaxed TaCl2Br is taken as the triplet in every method.", "ωB97M-V": 14.3}, {"member": "TaCl2Br2", "ωB97M-V": 17.2}, {"member": "TaCl2Br3", "ωB97M-V": 20.7}]}]}